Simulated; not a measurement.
{"formula": "Ca2BiF2", "space_group": "I4/mmm", "property": "plasma frequency and Fermi velocity", "method": {"name": "r²SCAN", "program": "The DFT code and BoltzTraP2 26.3.1", "known_error": "In our tests on 28 metals, its plasma frequencies missed the measured ones by 13% in the median and were mostly too high, most of all in the magnets Fe and FeSn, at 1.7 and 2.6 times the measured."}, "notes": ["BoltzTraP2 interpolated the bands from 9633 irreducible k-points. The sums over the Fermi surface are at 300 K, without spin–orbit coupling. The plasma frequency is Drude's, unscreened. All electrons are taken to have one mean free path λ, which isn't calculated. Correlations that make electrons heavier are left out."], "caution": "Some of these results are doubtful; see the notes after them.", "values": {"plasma_frequency_eV": 4.88, "rms_fermi_velocity_1e5_m_per_s": 12.4, "resistivity_times_mean_free_path_1e-16_ohm_m2": 25.6, "lowest_plasma_frequency_eV": 0.11, "highest_plasma_frequency_eV": 5.98, "resistivity_times_mean_free_path_along_best_axis_1e-16_ohm_m2": 17.1, "resistivity_times_mean_free_path_along_worst_axis_1e-16_ohm_m2": null}, "structure": {"cell": {"a": 3.858, "c": 13.617}, "sites": [["Ca", "4e", 0, 0, 0.3452], ["Bi", "2a", 0, 0, 0], ["F", "4d", 0, 0.5, 0.25]], "relaxed_in": "r²SCAN", "starting_structure": "a calculated one from the Alexandria database"}, "ground_state": {"method": "r²SCAN", "program": "dft", "energy_above_hull_meV_per_atom": 0, "magnetic_order": "none"}, "notes_on_the_results": {"notes": ["The plasma frequency is 5.98 eV in the ab plane and 0.11 along c, with a root mean square of 4.88. On their own k-mesh, these sums have 0.12 states per eV and atom at the Fermi level.", "The resistivity times λ is 17.1 × 10⁻¹⁶ Ω m² in the ab plane and 42000 along c, with a harmonic mean of 25.6. A product of over 999 isn't given as a value, since it is only rough, and the k-mesh's noise can make it far too low.", "A plasma frequency under 0.2 eV may be mostly the k-mesh's noise."]}, "run_times": {"this_property": ["r²SCAN single point with band energies, 7 runs (5 atoms, 400 k-points): from 10 s (bands at 87 k-points) to 19 s (bands at 320 k-points) on 4 vCPUs (AMD EPYC), summing to 1.8 min.", "r²SCAN single point with band energies, 5 runs (5 atoms, 400 k-points): from 9 s (bands at 525 k-points) to 29 s (bands at 4,816 k-points) on 16 vCPUs (AMD EPYC), summing to 1.8 min.", "BoltzTraP2, band interpolation and Boltzmann transport, 4 runs (5 atoms, 2 bands): from 8 s (87 irreducible k-points) to 15 s (1,223 irreducible k-points) on 4 vCPUs (AMD EPYC), summing to 39 s.", "BoltzTraP2, band interpolation and Boltzmann transport, 2 runs (5 atoms, 2 bands): 46 s (3,344 irreducible k-points) and 7.6 min (9,633 irreducible k-points) on 32 vCPUs (AMD EPYC).", "Together these used 5.1 vCPU-hours."]}}